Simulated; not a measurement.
{"formula": "Ga(SO4)F", "space_group": "C2/c", "property": "electric field gradients and quadrupole couplings", "method": {"name": "r²SCAN", "program": "dft", "known_error": "In our tests on 74 crystals, 83 quadrupole couplings of various elements lay typically 10% from the measured ones, and within 25% four times in five, though small ones can be far off."}, "notes": ["The gradients are for atoms at rest. Vzz is the tensor's principal value of largest size. A coupling is the size of eQVzz/h, for the isotope's tabulated quadrupole moment Q (Stone, IAEA, INDC(NDS)-0833, 2021). A site's number counts its element's sites in the structure's order.", "The remaining notes are on the crystal's structure and ground state.", "The gap in r²SCAN is typically 20 to 30% too narrow, by our tests."], "caution": "Some of these results are doubtful; see the notes after them.", "values": {"sites": {"Ga": {"Vzz_1e21_V_per_m2": 2.09, "asymmetry": 0.34, "Vzz_axis": "at 53° to its shortest bond (to F)", "isotope": "69Ga", "quadrupole_coupling_size_MHz": 8.65, "highest_NQR_line_MHz": 4.41}, "S": {"Vzz_1e21_V_per_m2": -1.16, "asymmetry": 0.8, "isotope": "33S", "quadrupole_coupling_size_MHz": 1.95, "highest_NQR_line_MHz": 1.07}, "O1": {"Vzz_1e21_V_per_m2": 15.5, "asymmetry": 0.17, "isotope": "17O", "quadrupole_coupling_size_MHz": 9.59, "highest_NQR_line_MHz": 2.86}, "O2": {"Vzz_1e21_V_per_m2": 15.2, "asymmetry": 0.16, "isotope": "17O", "quadrupole_coupling_size_MHz": 9.44, "highest_NQR_line_MHz": 2.82}, "F": {"Vzz_1e21_V_per_m2": 14.6, "asymmetry": 0.24}}}, "structure": {"cell": {"a": 7.17, "b": 7.021, "c": 7.179, "beta": 119.77}, "sites": [["Ga", "4c", 0.25, 0.25, 0], ["S", "4e", 0, 0.1336, 0.25], ["O", "8f", 0.0986, 0.261, 0.1606], ["O", "8f", 0.1662, 0.0156, 0.4229], ["F", "4e", 0, 0.6639, 0.25]], "relaxed_in": "r²SCAN", "starting_structure": "a calculated one, made by putting other elements into a structure from the Materials Project or the Crystallography Open Database and relaxing it with the learned potential PET-OMat"}, "ground_state": {"method": "r²SCAN", "program": "dft", "energy_above_hull_meV_per_atom": 0, "magnetic_order": "none"}, "notes_on_the_results": {"notes": ["By Löwdin's projections, Ga's p orbital along the axis of Vzz holds 0.38 electrons, and the two across it 0.40 each on average. These counts move charge from anions to cations, so they compare only between sites with like neighbours, and to about 0.03 electron. In our tests an imbalance of under 0.2 electron followed the gradient poorly.", "Where the asymmetry is near 1, Vzz's sign and axis say little."]}, "run_times": {"this_property": ["r²SCAN single point with electric field gradients (14 atoms, 243 k-points): 13 s on 4 vCPUs (AMD EPYC).", "r²SCAN single point (14 atoms, 243 k-points): 16 s on 4 vCPUs (AMD EPYC).", "Together these used 1.9 vCPU-minutes."]}}